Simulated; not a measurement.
{"formula": "SrEuAuBi", "space_group": "F-43m", "property": "magnetic ordering temperature, exchange couplings and magnons", "method": {"name": "r²SCAN+U (U = 5.4 eV on Eu) linear response, with a classical Monte Carlo", "program": "The DFT code and UppASD 6.0.2"}, "notes": ["These values belong to the calculated collinear order, which may well not be the real one, and another order would have others.", "The spins are turned slightly, with all the electrons free to relax, and the energy is mapped on E = −Σ J e·e over pairs of unit vectors, so a positive J favours parallel spins.", "The model leaves out anisotropy, which can hold a collinear order against a small gain.", "The Curie–Weiss temperature is much rougher than an ordering temperature, and can have the wrong sign where couplings compete.", "A coupling's neighbours are the number of such pairs that an atom of its first site has, on average.", "The values leave out spin–orbit coupling.", "The remaining notes are on the crystal's structure and ground state.", "r²SCAN can make the volume of a compound of divalent Eu 5% too small."], "caution": "Some of these results are doubtful; see the notes after them.", "values": {"curie_temperature_K": null, "mean_field_temperature_K": null, "curie_weiss_temperature_K": -5.6, "model_keeps_the_order": false, "magnon_bandwidth_meV": null, "mean_spins_with_what_they_induce_μB": {"Eu": 7.0}, "chief_couplings": [{"pair": "Eu–Eu", "distance_Å": 5.53, "neighbours": 12, "J_meV": -0.13}, {"pair": "Eu–Eu", "distance_Å": 7.82, "neighbours": 6, "J_meV": 0.05}]}, "structure": {"cell": {"a": 7.822}, "sites": [["Sr", "4a", 0, 0, 0], ["Eu", "4b", 0.5, 0.5, 0.5], ["Au", "4c", 0.25, 0.25, 0.25], ["Bi", "4d", 0.75, 0.75, 0.75]], "relaxed_in": "r²SCAN+rVV10", "starting_structure": "a calculated one from the Alexandria database"}, "ground_state": {"method": "r²SCAN+rVV10", "program": "dft", "energy_above_hull_meV_per_atom": 52, "magnetic_order": "ferromagnetic"}, "notes_on_the_results": {"notes": ["Europium's couplings are weak, so they can be sensitive to the PAW data, to the U, and to the orbitals on which that acts, which here are orthogonalised pseudo-atomic ones.", "In this calculation it is an insulator, with a gap of 0.60 eV. That is judged on a k-mesh, between whose points so narrow a gap may close.", "All of one atom's couplings add up to: Eu −1.45 meV. The model fades them out between 7 and 14 Å, and each sum is of the faded ones, though the chief couplings are given whole.", "Cooled in UppASD, the model ends in another collinear order, 1.1 meV per spin below this order. In that state the Eu–Eu pairs at 5.53 Å that are parallel in this order have a mean cosine of −0.33, and the Eu–Eu pairs at 9.58 Å that are parallel in this order have a mean cosine of −0.33.", "In a classical Monte Carlo (UppASD) the cooled state orders at 1.8 K, against 3.0 K in mean field. Since that state isn't the collinear order that was calculated, neither of its temperatures is given as a value. Couplings from small turns may not hold so far from the calculated order, so they suggest only that turning some spins would lower it.", "The response is on a k-mesh of 216 points, with a smearing of 0.05 eV.", "The remaining notes are on the crystal's structure and ground state.", "r²SCAN puts europium's filled 4f states too high, which often closes a gap, and then makes its magnetic order unreliable. In that functional the crystal's electrons nearly fill whole bands, so the real one may well be a semiconductor.", "r²SCAN+rVV10 can choose the wrong magnetic order in a metal."]}, "run_times": {"this_property": ["r²SCAN+U single point (4 atoms, 5×5×5 k-mesh, spin-polarised, light settings): 9 s on 4 vCPUs (Intel Xeon).", "r²SCAN+U single point with exchange couplings (4 atoms, 6×6×6 k-mesh, spin-polarised): 8.0 min on 4 vCPUs (Intel Xeon).", "UppASD, classical Heisenberg Monte Carlo temperature scan with the model's ground state (1 spin and 43 couplings per cell, supercells of some thousands of spins): 2.3 min on 2 vCPUs (AMD EPYC).", "Together these used 37 vCPU-minutes."]}}